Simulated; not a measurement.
{"formula": "Ni8PtP2", "space_group": "Cm", "property": "magnetic ground state among collinear orders", "method": {"name": "r²SCAN", "program": "dft", "known_error": "On metals of V to Ni other than oxides and halides in our tests, it told rightly whether a magnet has a net moment or is an antiferromagnet in 82 of 96, made strong magnets' net moments 14% too large on average, and gave moments to 13 of 22 that have no magnetic order. Its competing phases and elements may have used any of our builds. Put on one zero, their energies agreed within 0.13 meV per atom in nine of ten, but about one magnetic run in fifty ended in another state."}, "notes": ["The values leave out spin–orbit coupling."], "values": {"magnetic_order": "none", "kind_of_order_is_decided_in_this_method": true, "net_moment_μB_per_formula_unit": 0.0}, "structure": {"cell": {"a": 6.031, "b": 11.584, "c": 4.254, "beta": 123.49}, "sites": [["Ni", "2a", 0, 0, 0], ["Ni", "2a", 0.2155, 0, 0.6766], ["Ni", "4b", 0.0916, 0.3844, 0.7249], ["Ni", "4b", 0.4004, 0.1955, 0.0711], ["Ni", "4b", 0.4208, 0.3168, 0.5808], ["Pt", "2a", 0.6755, 0, 0.2823], ["P", "4b", 0.1694, 0.1578, 0.3407]], "relaxed_in": "r²SCAN", "starting_structure": "a calculated one from the Alexandria database"}, "ground_state": {"method": "r²SCAN", "program": "dft", "energy_above_hull_meV_per_atom": 107}, "notes_on_the_results": {"notes": ["No lower state came from starting with parallel or opposed spins."]}}